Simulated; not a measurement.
{"formula": "Gd2Ti2O7", "space_group": "Cmc2_1", "property": "lattice thermal conductivity", "of": {"temperature_K": 300}, "method": {"name": "harmonic phonons by finite displacements in r²SCAN", "program": "Our DFT code for the forces and phonopy 4.13 for the interpolation, with our own scripts for the force constants and sums", "known_error": "In our tests of r²SCAN, 11 of 136 crystals with a measured structure had an imaginary mode, and in 7 crystals whose lowest mode was at 20i to 73i cm⁻¹, VASP's lay within 9 cm⁻¹ of it."}, "notes": ["Its magnetic state has less symmetry than its space group, as has any distortion that comes with it, which can split modes, and where it makes two kinds of one named point, the softer is listed.", "Wavevectors q are in the reciprocal axes of the conventional cell.", "The remaining notes are on the crystal's structure and ground state.", "In a wide-gap oxide of Ti, V, Nb, Ta, Mo or W, the gap in r²SCAN is typically 0 to 15% below the measured edge of absorption, by our tests.", "r²SCAN can choose the wrong magnetic order, or give one to a crystal that really has none."], "caution": "The crystal's structure or ground state is in some doubt; see the notes after the results.", "values": {"conductivity_W_per_m_K": null}, "structure": {"cell": {"a": 3.755, "b": 25.129, "c": 5.617}, "sites": [["Gd", "4a", 0, 0.0476, 0], ["Gd", "4a", 0, 0.2049, 0.4392], ["Ti", "4a", 0, 0.3374, 0.495], ["Ti", "4a", 0, 0.4346, 0.0245], ["O", "4a", 0, 0.0474, 0.5781], ["O", "4a", 0, 0.149, 0.0568], ["O", "4a", 0, 0.2776, 0.7018], ["O", "4a", 0, 0.2983, 0.2292], ["O", "4a", 0, 0.3731, 0.8814], ["O", "4a", 0, 0.4107, 0.3606], ["O", "4a", 0, 0.4814, 0.7585]], "relaxed_in": "r²SCAN", "starting_structure": "a guess, made by putting other elements into another crystal's structure, and relaxing or resizing it with learned potentials"}, "ground_state": {"method": "r²SCAN", "program": "our DFT code", "energy_above_hull_meV_per_atom": 30, "magnetic_order": "ferrimagnetic", "kind_of_order_is_decided_in_this_method": false}, "notes_on_the_results": {"notes": ["No conductivity was calculated, since the Boltzmann equation needs every phonon to be real.", "There are imaginary modes at 2 of the 6 wavevectors that were calculated. The lowest calculated mode is 77i cm⁻¹ at q = (1/2, 1/2, 0). It has 73% of its kinetic energy on O and 25% on Gd. O moves furthest. So the crystal would distort at 0 K, unless zero-point motion prevents it. Heat can make such a structure stable, which harmonic phonons can't show.", "The remaining notes are on the crystal's structure and ground state.", "The crystal lies 30 meV per atom above another structure of this formula, one from the Materials Project in space group Fd-3m.", "The magnetic order is undecided, since the lowest states are too close to rank with confidence.", "The gap depends on the order: in r²SCAN and on the same k-points, another state, with opposed spins and no net moment, has a gap that is 0.11 eV wider."]}, "run_times": {"this_property": ["Our DFT code, r²SCAN single point, 353 runs (spin-polarised): from 34 s (22 atoms, 120 k-points) to 2.7 min (44 atoms, 60 k-points) on 16 vCPUs (AMD EPYC), summing to 9.4 h.", "Our DFT code, PBEsol single point (22 atoms, 48 k-points, spin-polarised): 34 s on 4 vCPUs (AMD EPYC).", "Our DFT code, PBEsol single point (22 atoms, 160 k-points, spin-polarised): 24 s on 16 vCPUs (AMD EPYC).", "Our DFT code, PBEsol relaxation (22 atoms, 48 k-points, spin-polarised, 7 steps): 21 s on 16 vCPUs (AMD EPYC).", "Our DFT code, PBEsol single point with band energies, 2 runs (22 atoms, 160 k-points, spin-polarised): 28 s (bands at 24 k-points) and 43 s (bands at 88 k-points) on 16 vCPUs (AMD EPYC).", "Our DFT code, PBEsol DFPT permittivity and Born charges with their ground state (22 atoms, 48 k-points, further k-points of its own for the field's response, spin-polarised): 64 s on 16 vCPUs (AMD EPYC).", "phonopy, phonon spectrum and thermal properties from given force constants (22 atoms): 11 s on 4 vCPUs (AMD EPYC).", "phonopy, phonon density of states from given force constants (22 atoms): 5 s on 4 vCPUs (AMD EPYC).", "Together these used 151 vCPU-hours."]}}